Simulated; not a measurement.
{"formula": "Rb2PaPu2S6", "space_group": "C2/m", "property": "effective masses", "method": {"name": "r²SCAN+rVV10 without spin–orbit coupling or phonons, as the bare bands' conductivity masses, averaged over each edge's carriers at 300 K", "program": "The DFT code and BoltzTraP2 26.3.1"}, "notes": ["A carrier's mass is the harmonic mean over directions.", "The distance to the next band is the least at one k-point, among the states within 0.1 eV of the edge.", "The moments are held in their order, which a real crystal may have lost at 300 K. Another order, even of nearly the same energy, can halve or double a heavy mass.", "Values are capped at 50 mₑ. A heavier mass is only rough, and the interpolation's noise can make it far too light.", "In reality an actinide's 5f bands are much changed by spin–orbit coupling and by correlation, which are left out, so the figures for any edge that is made of them are only a rough guide.", "The remaining notes are on the crystal's structure and ground state.", "Few compounds of Pa have been made, so a missing competing phase is likelier than usual.", "A partly filled 5f shell has several states in r²SCAN, and a calculation can end in one that is up to 0.1 eV per atom above the lowest, with another gap and another ranking of the magnetic orders.", "The ground state's moments on protactinium and plutonium are the spins alone, without the orbital moments that spin–orbit coupling brings. The real moments on protactinium and plutonium, and their order, may be quite different, or they may vanish.", "r²SCAN puts the filled 5f levels of protactinium and plutonium too high and the empty ones too low, so the real gap may be much wider than r²SCAN's.", "r²SCAN+rVV10 can choose the wrong magnetic order, or give one to a crystal that really has none."], "caution": "Some of these results are doubtful; see the notes after them.", "values": {"electron_mass_mₑ": 21, "electron_masses_by_direction_mₑ": {"along a": 11, "along b": 21, "normal to the ab plane": "over 50"}, "electron_density_of_states_mass_mₑ": 12, "effective_density_of_conduction_states_at_300_K_per_cm3": 9.9e+20, "distance_to_the_next_conduction_band_of_its_spin_eV": 0.0, "hole_mass_mₑ": 26, "hole_masses_by_direction_mₑ": {"along a": 8.8, "normal to the ab plane": "over 50", "along b": "over 50"}, "hole_density_of_states_mass_mₑ": 11, "effective_density_of_valence_states_at_300_K_per_cm3": 9.5e+20, "distance_to_the_next_valence_band_of_its_spin_eV": 0.66}, "structure": {"cell": {"a": 7.15, "b": 12.27, "c": 8.065, "beta": 107.34}, "sites": [["Rb", "4g", 0, 0.169, 0], ["Pa", "2c", 0, 0, 0.5], ["Pu", "4h", 0, 0.3343, 0.5], ["S", "4i", 0.259, 0, 0.31], ["S", "8j", 0.2263, 0.1641, 0.6899]], "relaxed_in": "r²SCAN+rVV10", "starting_structure": "a calculated one from the Alexandria database"}, "ground_state": {"method": "r²SCAN+rVV10", "program": "dft", "energy_above_hull_meV_per_atom": 26, "magnetic_order": "antiferromagnetic"}, "notes_on_the_results": {"notes": ["Electrons: 10.7 mₑ along a, 21.3 along b and 720 normal to the ab plane, with a harmonic mean of 21.1. Their density-of-states mass, with all bands and valleys, is 11.6 mₑ. At the edge's own wavevector, the next band of its spin lies 0.12 eV higher. Among the states within 0.1 eV of the edge, that vertical distance falls to zero.", "Holes: 8.81 mₑ along a, 290 normal to the ab plane and 2000 along b, with a harmonic mean of 25.5. Their density-of-states mass, with all bands and valleys, is 11.3 mₑ. At the edge's own wavevector, the next band of its spin lies 0.71 eV lower. Among the states within 0.1 eV of the edge, that vertical distance falls to about 0.66 eV.", "HSE06 puts a band edge in another valley, so the masses may differ from these.", "The gap of these bands, 0.16 eV, is well under HSE06's, 2.05, so their edges may be other states than the real ones, or have other shapes.", "The magnetic cell is twice as large as the crystal's primitive cell. That folds the bands, so the next band can be the same one, brought from another wavevector."], "on_the_method": {"known_error": "We have no test on magnets or on bands as narrow as its electrons' and holes', whose masses depend strongly on the functional, and whose real carriers often hop as small polarons."}}, "run_times": {"this_property": ["r²SCAN+rVV10 single point with band energies, 4 runs (22 atoms, 72 k-points, spin-polarised): from 96 s (bands at 90 k-points) to 8.8 min (bands at 320 k-points) on 16 vCPUs, summing to 15 min.", "BoltzTraP2, band interpolation and Boltzmann transport (22 atoms, 10 bands, 98 irreducible k-points): 3 s on 4 vCPUs (AMD EPYC).", "Together these used 4.0 vCPU-hours."]}}